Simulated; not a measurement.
{"formula": "CsNiNpSe3", "space_group": "P2_1/m", "property": "relaxed structure and formation energy", "method": {"name": "r²SCAN+rVV10", "program": "dft", "known_error": "On compounds of Pa to Cm in our tests, with or without rVV10, it missed over 50 measured formation enthalpies by 0.07 to 0.08 eV per atom and 147 volumes by 2.2% on average."}, "notes": ["A learned potential took the relaxation's first steps, and DFT finished it. No distortion of lower symmetry was looked for, except any that an order of spins or orbitals brings, so the crystal may be unstable against one.", "The values with spin–orbit coupling rest on a further run, with no atom moved and the spins started along c. All the others leave it out. With Pa to Cm we haven't tested the coupling's effect on the formation energy against measurement, and it can differ much between functionals and between programs.", "The hull is built from a list of measured and predicted phases of these elements, in the same method. Most of those were relaxed by a learned potential and then loosely by DFT, which in a few left the potential's cell as it was.", "In our tests the cohesive energies of 22 transition metals missed by 0.4 eV per atom on average, and a compound carries its elements' errors in proportion.", "In our tests the cohesive energies of Th to Cm missed by up to 1 eV per atom.", "The states at the Fermi level are averaged over about 0.1 eV.", "A label such as Se1 counts that element's sites, in the structure's order.", "The formation energy is relative to bcc Cs, ferromagnetic fcc Ni, α-Np and trigonal Se.", "Our list of phases has no other structure of this formula, so none was compared.", "A partly filled 5f shell has several states in r²SCAN, and a calculation can end in one that is up to 0.1 eV per atom above the lowest, with another gap and another ranking of the magnetic orders.", "The moments on neptunium are the spins alone, without the orbital moment, which opposes the spin and is usually as large or larger. The real moments on neptunium, and their order, may be quite different, or they may vanish.", "Neptunium has no stable isotope, so this crystal is radioactive.", "Without a U, r²SCAN+rVV10 can turn an insulating sulfide or selenide with moments into a metal, as r²SCAN did GaV₄S₈ in our tests, though most such metals had no gap in HSE06 either.", "r²SCAN+rVV10 can give a metal moments that are too large, or that the real one lacks, and can choose the wrong order."], "caution": "Some of these results are doubtful; see the notes after them.", "structure": {"cell": {"a": 9.76, "b": 4.111, "c": 9.807, "beta": 111.36}, "sites": [["Cs", "2e", 0.2057, 0.25, 0.2426], ["Ni", "2e", 0.0782, 0.25, 0.5904], ["Np", "2e", 0.6758, 0.25, 0.1552], ["Se", "2e", 0.1232, 0.25, 0.8497], ["Se", "2e", 0.5307, 0.25, 0.8392], ["Se", "2e", 0.8195, 0.25, 0.4639]], "relaxed_in": "r²SCAN+rVV10", "before_relaxation": {"source": "a calculated one from the Alexandria database", "space_group": "P2_1/m", "cell": {"a": 9.769, "b": 4.088, "c": 9.994, "beta": 113.42}, "sites": [["Cs", "2e", 0.2124, 0.25, 0.2492], ["Ni", "2e", 0.0806, 0.25, 0.5915], ["Np", "2e", 0.6815, 0.25, 0.1587], ["Se", "2e", 0.1264, 0.25, 0.8502], ["Se", "2e", 0.5264, 0.25, 0.8463], ["Se", "2e", 0.8161, 0.25, 0.4605]]}}, "values": {"formation_energy_eV_per_atom": -1.305, "energy_above_hull_meV_per_atom": 17, "cohesive_energy_eV_per_atom": 4.42, "band_gap_eV": 0.0, "states_at_fermi_level_per_eV_per_atom": 0.29, "unenhanced_sommerfeld_coefficient_mJ_per_K2_per_mol_of_atoms": 0.67, "density_g_per_cm3": 6.03, "volume_Å3_per_atom": 30.53, "magnetic_order": "antiferromagnetic", "kind_of_order_is_decided_in_this_method": false, "net_moment_μB_per_formula_unit": 0.0, "formation_energy_with_spin_orbit_eV_per_atom": -1.286, "band_gap_with_spin_orbit_eV": 0.0, "states_at_fermi_level_with_spin_orbit_per_eV_per_atom": 0.34, "dimensions_of_bonding": 3, "is_polar": false, "nearest_neighbours_Å": {"Ni–Se": 2.37, "Np–Se": 2.84, "Cs–Se": 3.6}, "neighbours": {"Cs": "7 Se (2 at 3.60, 2 at 3.62 and 3 at 3.64 Å)", "Ni": "4 Se (1 at 2.37, 1 at 2.42 and 2 at 2.43 Å) and 2 Ni at 2.78 Å [NiSe₄ tetrahedron, angles 107 to 116°]", "Np": "6 Se at 2.84 to 2.90 Å [NpSe₆ octahedron, angles 87 to 93°]", "Se1": "1 Ni at 2.42 Å, 2 Np at 2.85 Å and 3 Cs at 3.64 Å", "Se2": "3 Np (2 at 2.89 and 1 at 2.90 Å) and 2 Cs at 3.60 Å", "Se3": "3 Ni (1 at 2.37 and 2 at 2.43 Å), 1 Np at 2.84 Å and 2 Cs at 3.62 Å"}, "shortest_distances_of_other_pairs_Å": {"Ni–Np": 3.44}, "lowest_mixture_of_other_formulas": [{"formula": "CsNpSe2", "space_group": "P6_3/mmc", "share_of_atoms": 0.667, "formation_energy_eV_per_atom": -1.803, "structure_is_from": "Alexandria"}, {"formula": "NiSe", "space_group": "P6_3/mmc", "share_of_atoms": 0.333, "formation_energy_eV_per_atom": -0.36, "structure_is_from": "the Materials Project"}], "energy_above_that_mixture_meV_per_atom": 17}, "notes_on_the_results": {"notes": ["Through its 4 Se, Ni shares edges with 2 Ni and 2 Np, and corners with 2 Ni (Ni–Se–Ni 116°) and 1 Np. Through its 6 Se, Np shares edges with 2 Ni and 4 Np, and a corner with 1 Ni. That count leaves out Cs.", "The magnetic order is undecided, since the lowest states are too close to rank with confidence.", "It has no gap, as the valence and conduction bands overlap, by at least 0.48 eV. r²SCAN puts the filled 5f levels of neptunium too high and the empty ones too low, which can close a gap.", "With spin–orbit coupling it has no gap, as the valence and conduction bands overlap by at least 0.47 eV. Without it there is none, as they overlap by at least 0.48 eV. The two overlaps come from different k-points, so a change in them needn't all be the coupling's."]}, "run_times": {"relaxation_and_ground_state": ["The learned potential PET-OMat, first guess at the structure, which DFT may not use (12 atoms): 10 s on 4 vCPUs (AMD EPYC).", "r²SCAN+rVV10 single point (12 atoms, 32 k-points, spin-polarised): 3.0 min on 4 vCPUs (Intel Xeon).", "r²SCAN+rVV10 single point, 32 runs (spin-polarised): from 32 s (12 atoms, 120 k-points, light settings) to 34 min (24 atoms, 60 k-points, light settings) on 16 vCPUs, summing to 3.0 h.", "r²SCAN+rVV10 single point, 2 runs (spin-polarised): 8.2 min (12 atoms, 280 k-points) and 22 min (24 atoms, 140 k-points) on 32 vCPUs (Intel Xeon).", "r²SCAN+rVV10 relaxation, 4 runs (spin-polarised): from 8.3 min (12 atoms, 120 k-points, 6 steps) to 32 min (24 atoms, 140 k-points, 4 steps) on 16 vCPUs, summing to 62 min.", "r²SCAN+rVV10 relaxation (12 atoms, 240 k-points, spin-polarised, 7 steps): 38 min on 32 vCPUs (Intel Xeon).", "r²SCAN+rVV10 relaxation, with its SCF unconverged (12 atoms, 240 k-points, spin-polarised): 6.3 min on 16 vCPUs (Intel Xeon).", "r²SCAN+rVV10 single point with band energies, 2 runs (24 atoms, 140 k-points, spin-polarised): 12 min (bands at 102 k-points) and 12 min (bands at 22 k-points) on 32 vCPUs (Intel Xeon).", "r²SCAN+rVV10 single point with density of states (24 atoms, 30 k-points, 240-point k-mesh for the density of states, spin-polarised): 17 min on 16 vCPUs (Intel Xeon).", "r²SCAN+rVV10+SOC single point with density of states (24 atoms, 30 k-points, 240-point k-mesh for the density of states): 56 min on 16 vCPUs (Intel Xeon).", "r²SCAN+rVV10+SOC single point with band energies (24 atoms, 30 k-points, bands at 15 k-points): 67 min on 16 vCPUs (Intel Xeon).", "Together these used 152 vCPU-hours."]}}